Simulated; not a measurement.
{"material": "amorphous SiO₂/largely crystalline HfO₂ with an oxide layer of Tl, at 3.6×10¹⁴ cations/cm²", "family": "thinner and thicker dipole layers between amorphous silica and largely crystalline hafnia", "design": {"dopant": "Tl", "codopant": null, "share": 50, "cations": 4}, "added_cations_1e14_per_cm2": {"Tl": 3.63}, "method": "Learned potentials made this structure. NEP89 quenched the two films, and PET-MAD relaxed them, and then, with every mass set to 25 u, melted the middle of the stack at 5000 K, held it at 3200 K for 4.5 ps, cooled it to 1400 K in 9 ps and then to 100 K, and relaxed it. r²SCAN at 500 eV (PAW, Γ point, dipole correction) then relaxed it for up to 12 steps, towards 0.12 eV/Å. Atoms tagged 0 stayed where the potentials put them, and those tagged 2 moved as one body. The undoped stacks' and crystalline oxides' values were calculated beforehand in the DFT code, with the same PAW files. A threshold shift is the vacuum step of a blank, which is the same stack with a layer of HfO₂, less this stack's. The blank's layer has as many cations as this one. What HSE06 adds to the blank is taken from a blank with eight. No cell was tested for whether bonds still join the silica to the hafnia.", "check_against_measurements": "At this dose the method failed its check. With La, Al and Y, mean shifts from the blank were 0.165 V off, where predicting no shift gives 0.166, though the three came out in the measured order. From the stack with no layer, which wasn't the check's zero, they were 0.05 V off. The measured values were interpolated or scaled from other doses, and the other elements and quantities are unchecked at this one. No measured shift was compared for Tl.", "limits": "There is no silicon channel, gate metal or fixed charge, and the layer was put at the interface by hand. The potentials have no explicit long-range electrostatics. PET-MAD's energies favour large dipoles more than r²SCAN's do, so it probably exaggerates differences between layers. The slab's free faces can set its gap. The melt's height is fixed by an assumed volume for each oxide, which the added thickness mostly repeats.", "note": "This is one small glass. Its step scatters from glass to glass by 0.6 to 1.2 V, depending on the layer, so only the mean of many is a prediction. A state's shares are as the DFT code divides it among the atoms, and another division would give other shares.", "zero_of_the_shifts": "The blank only adds HfO₂ to HfO₂, which should shift nothing, yet its vacuum step lies 0.21 ± 0.05 V from that of the stack with no layer, for an unknown cause. So the zero of these shifts is unsure by about that much, and those from the blank were mostly more negative than the measured ones.", "threshold_shift_of_all_cells_V": {"mean": -0.675, "standard_error": 0.078, "cells": 127, "mean_from_the_stack_with_no_layer": -0.463}, "r2SCAN": {"vacuum_step_hafnia_less_silica_eV": 0.527, "slab_gap_eV": 2.798, "highest_filled_state_shares": {"O": 0.62, "Si": 0.0, "Hf": 0.05, "Tl": 0.33}, "lowest_empty_state_shares": {"O": 0.51, "Si": 0.42, "Hf": 0.0, "Tl": 0.07}, "threshold_shift_V": -1.974, "largest_force_left_eV_per_angstrom": 1.006, "dopants": {"Tl": {"effective_coordination_number": 3.3, "oxygen_bond_angstrom": 2.603, "share_of_its_oxygens_on_Si": 0.17, "share_of_its_oxygens_on_Hf": 0.92}}, "Si_O_Si_bridges": 47, "oxygens_on_one_Si": 2, "O_O_bonds": 0}, "structure_from_the_learned_potentials": {"cell_angstrom": [10.5, 10.5, 28.0], "elements": "O Si O O O O Si O O O Si O O Si O O Si Si Si O O Si O O O Si Si O Si O O O Si O O Si Si O O Si O Si O Si O O O O Si Si O O Si O O Si O O Si O O O O O O O Si O O O Si O O O Hf O O O O O Hf O O Hf O O Hf O O O Hf O O O Hf O O O Hf O Hf O O O O O O O O O O O Hf O O Hf Hf Hf O O Hf O O Hf Hf Hf Hf Hf Hf Hf O O O Hf Hf Hf O O O O O O Hf O Tl O Tl O Tl Tl", "tags": "010010001011001101110100101100110100100110001000000100100001011101101111112212221112112212212112212111222112122222112122222121222111111121111212111111", "positions_angstrom": [[7.891, 5.193, 6.48], [9.254, 1.82, 10.705], [6.822, 0.282, 8.21], [1.609, 0.13, 8.161], [1.866, 1.669, 10.421], [0.536, 1.276, 6.039], [8.693, 3.921, 7.145], [8.406, 7.182, 8.182], [2.42, 9.322, 11.534], [0.491, 7.145, 8.074], [8.674, 4.676, 10.26], [7.788, 1.735, 10.028], [2.058, 3.404, 5.531], [9.74, 7.282, 9.12], [9.426, 6.116, 10.258], [6.942, 8.993, 10.231], [4.563, 2.6, 8.419], [1.782, 7.943, 10.865], [3.085, 5.239, 11.543], [7.143, 4.902, 10.825], [5.439, 8.671, 7.914], [8.792, 10.423, 13.247], [3.94, 5.146, 5.392], [1.858, 6.798, 5.801], [2.101, 6.558, 11.846], [4.308, 0.776, 6.09], [5.969, 5.976, 11.175], [6.661, 7.168, 12.059], [6.03, 9.64, 9.064], [7.02, 7.79, 6.008], [4.976, 9.146, 12.193], [3.759, 1.061, 11.989], [7.302, 1.797, 8.476], [0.243, 8.153, 10.278], [4.41, 7.724, 5.646], [0.564, 7.515, 6.478], [6.523, 8.771, 11.801], [9.622, 7.086, 5.85], [4.414, 2.258, 5.342], [3.138, 2.321, 11.15], [9.446, 0.781, 11.941], [1.221, 1.483, 8.963], [6.127, 2.892, 8.517], [3.434, 6.524, 6.128], [4.658, 5.456, 12.038], [3.928, 3.719, 7.465], [5.436, 10.142, 5.733], [4.317, 1.161, 7.682], [8.194, 6.815, 6.601], [3.628, 3.622, 5.876], [8.135, 2.38, 7.192], [5.331, 1.277, 16.795], [0.884, 2.815, 6.46], [3.536, 6.479, 7.738], [10.161, 1.429, 9.408], [1.424, 10.497, 6.539], [8.848, 4.271, 8.705], [2.868, 0.084, 5.802], [5.616, 8.594, 6.297], [9.376, 3.438, 11.107], [0.703, 9.109, 6.22], [5.319, 6.575, 9.798], [2.74, 3.683, 11.996], [4.68, 10.168, 9.906], [10.112, 3.799, 6.371], [4.131, 2.7, 9.957], [3.772, 6.524, 9.267], [1.507, 2.741, 7.976], [3.106, 5.201, 9.927], [7.408, 9.723, 12.706], [3.9, 10.038, 11.348], [2.901, 7.798, 9.705], [9.59, 9.128, 13.859], [6.651, 8.911, 18.858], [10.132, 0.831, 21.129], [8.384, 10.214, 20.842], [10.16, 1.122, 19.058], [6.632, 9.892, 22.654], [8.383, 7.491, 20.65], [8.38, 2.241, 20.642], [10.295, 5.115, 17.141], [3.146, 3.646, 18.841], [10.048, 6.341, 18.821], [4.881, 8.745, 22.231], [10.096, 8.933, 18.849], [4.906, 3.943, 16.962], [1.381, 8.747, 22.234], [1.38, 4.968, 20.844], [1.57, 6.354, 17.112], [4.881, 10.215, 20.839], [8.381, 3.492, 22.228], [6.559, 1.084, 19.035], [8.382, 4.966, 20.842], [8.363, 4.063, 16.931], [8.332, 7.767, 18.559], [3.132, 2.2, 22.598], [3.136, 7.451, 22.607], [4.848, 6.399, 17.03], [6.631, 6.08, 21.133], [3.157, 1.177, 18.896], [9.502, 7.89, 15.47], [0.988, 1.164, 16.855], [4.879, 4.967, 20.843], [6.628, 7.452, 22.602], [6.63, 2.2, 22.596], [6.638, 3.63, 18.79], [1.497, 3.884, 16.887], [4.878, 7.492, 20.647], [3.02, 8.827, 18.264], [4.879, 2.241, 20.642], [10.128, 2.198, 22.601], [1.381, 10.216, 20.842], [3.131, 0.831, 21.127], [1.378, 7.494, 20.652], [0.469, 8.713, 16.501], [8.429, 2.623, 18.555], [8.383, 8.744, 22.233], [3.173, 5.067, 17.484], [3.13, 9.893, 22.654], [1.378, 2.243, 20.644], [4.88, 3.492, 22.228], [10.133, 9.891, 22.658], [10.129, 7.449, 22.61], [1.355, 7.779, 18.488], [10.131, 6.082, 21.136], [1.439, 2.401, 18.467], [1.38, 3.494, 22.23], [6.633, 0.829, 21.126], [3.13, 6.082, 21.135], [10.022, 10.42, 17.428], [8.38, 9.179, 16.795], [3.184, 6.387, 19.049], [8.379, 1.171, 17.157], [6.619, 5.111, 17.413], [4.811, 7.876, 18.452], [4.866, 2.397, 18.478], [6.63, 4.64, 22.656], [6.674, 6.343, 18.996], [10.111, 6.053, 15.312], [10.2, 3.606, 18.647], [5.3, 9.011, 16.748], [10.13, 4.639, 22.658], [6.668, 10.365, 17.392], [3.129, 4.64, 22.658], [10.472, 2.55, 14.648], [8.498, 1.02, 14.366], [6.423, 2.389, 14.756], [8.108, 6.689, 16.841], [4.516, 7.674, 14.848], [3.107, 10.407, 16.17]]}, "structure_after_r2SCAN": {"cell_angstrom": [10.5, 10.5, 28.0], "elements": "O Si O O O O Si O O O Si O O Si O O Si Si Si O O Si O O O Si Si O Si O O O Si O O Si Si O O Si O Si O Si O O O O Si Si O O Si O O Si O O Si O O O O O O O Si O O O Si O O O Hf O O O O O Hf O O Hf O O Hf O O O Hf O O O Hf O O O Hf O Hf O O O O O O O O O O O Hf O O Hf Hf Hf O O Hf O O Hf Hf Hf Hf Hf Hf Hf O O O Hf Hf Hf O O O O O O Hf O Tl O Tl O Tl Tl", "tags": "010010001011001101110100101100110100100110001000000100100001011101101111112212221112112212212112212111222112122222112122222121222111111121111212111111", "positions_angstrom": [[7.891, 5.193, 6.48], [9.253, 1.912, 10.703], [6.822, 0.282, 8.21], [1.609, 0.13, 8.161], [1.886, 1.653, 10.409], [0.536, 1.276, 6.039], [8.693, 3.921, 7.145], [8.406, 7.182, 8.182], [2.511, 9.301, 11.559], [0.491, 7.145, 8.074], [8.646, 4.716, 10.247], [7.796, 1.774, 10.016], [2.058, 3.404, 5.531], [9.74, 7.282, 9.12], [9.406, 6.144, 10.259], [6.986, 9.01, 10.2], [4.563, 2.6, 8.419], [1.795, 7.964, 10.866], [3.07, 5.251, 11.542], [7.11, 4.912, 10.786], [5.439, 8.671, 7.914], [8.952, 10.476, 13.242], [3.94, 5.146, 5.392], [1.858, 6.798, 5.801], [2.087, 6.571, 11.813], [4.308, 0.776, 6.09], [5.949, 5.994, 11.162], [6.672, 7.169, 12.019], [6.03, 9.64, 9.064], [7.02, 7.79, 6.008], [5.146, 9.272, 12.179], [3.79, 1.082, 11.979], [7.302, 1.797, 8.476], [0.254, 8.173, 10.267], [4.41, 7.724, 5.646], [0.564, 7.515, 6.478], [6.664, 8.782, 11.796], [9.622, 7.086, 5.85], [4.414, 2.258, 5.342], [3.14, 2.327, 11.151], [9.409, 1.004, 12.01], [1.221, 1.483, 8.963], [6.127, 2.892, 8.517], [3.434, 6.524, 6.128], [4.645, 5.47, 12.018], [3.928, 3.719, 7.465], [5.436, 10.142, 5.733], [4.317, 1.161, 7.682], [8.194, 6.815, 6.601], [3.628, 3.622, 5.876], [8.135, 2.38, 7.192], [6.707, 2.082, 16.45], [0.884, 2.815, 6.46], [3.536, 6.479, 7.738], [10.163, 1.469, 9.417], [1.424, 10.497, 6.539], [8.848, 4.271, 8.705], [2.868, 0.084, 5.802], [5.616, 8.594, 6.297], [9.378, 3.518, 11.093], [0.703, 9.109, 6.22], [5.301, 6.597, 9.786], [2.729, 3.693, 11.98], [4.685, 10.172, 9.886], [10.112, 3.799, 6.371], [4.125, 2.714, 9.949], [3.755, 6.537, 9.269], [1.507, 2.741, 7.976], [3.096, 5.213, 9.922], [7.694, 9.593, 12.67], [3.969, 10.058, 11.364], [2.882, 7.816, 9.674], [10.104, 9.427, 13.574], [8.118, 9.738, 18.41], [11.638, 1.636, 20.756], [9.891, 11.019, 20.469], [11.624, 1.888, 18.684], [8.139, 10.697, 22.281], [9.889, 8.296, 20.277], [9.886, 3.046, 20.27], [11.884, 5.826, 16.825], [4.673, 4.43, 18.525], [11.554, 7.122, 18.419], [6.387, 9.55, 21.858], [11.62, 9.704, 18.505], [6.406, 4.71, 16.572], [2.887, 9.552, 21.862], [2.887, 5.773, 20.472], [3.099, 7.109, 16.722], [6.387, 11.02, 20.466], [9.887, 4.297, 21.856], [8.137, 1.89, 18.569], [9.888, 5.771, 20.469], [9.867, 4.838, 16.562], [9.777, 8.596, 18.228], [4.639, 3.005, 22.225], [4.642, 8.256, 22.234], [6.356, 7.17, 16.726], [8.138, 6.885, 20.76], [4.668, 1.956, 18.535], [10.816, 8.481, 15.212], [2.515, 1.892, 16.533], [6.385, 5.772, 20.47], [8.134, 8.257, 22.229], [8.137, 3.005, 22.223], [8.139, 4.445, 18.428], [3.054, 4.617, 16.552], [6.384, 8.297, 20.274], [4.462, 9.606, 17.809], [6.385, 3.046, 20.269], [11.634, 3.004, 22.228], [2.887, 11.021, 20.469], [4.637, 1.636, 20.754], [2.884, 8.299, 20.279], [1.89, 9.45, 16.047], [9.894, 3.354, 18.174], [9.889, 9.549, 21.86], [4.702, 5.821, 17.168], [4.636, 10.698, 22.282], [2.884, 3.048, 20.272], [6.386, 4.297, 21.855], [11.639, 10.696, 22.285], [11.635, 8.254, 22.238], [2.835, 8.535, 18.132], [11.637, 6.887, 20.763], [2.949, 3.151, 18.11], [2.886, 4.299, 21.858], [8.139, 1.634, 20.754], [4.636, 6.887, 20.762], [11.537, 11.155, 17.059], [9.889, 9.942, 16.514], [4.661, 7.196, 18.685], [9.97, 1.999, 16.637], [8.109, 5.916, 17.067], [6.295, 8.704, 18.076], [6.386, 3.187, 18.139], [8.137, 5.445, 22.283], [8.19, 7.148, 18.646], [11.523, 6.679, 15.011], [11.692, 4.346, 18.274], [6.702, 9.784, 16.356], [11.637, 5.444, 22.285], [8.115, 11.129, 16.782], [4.635, 5.445, 22.285], [10.715, 3.274, 14.602], [8.483, 0.838, 14.517], [6.965, 2.995, 14.367], [9.498, 7.49, 16.483], [4.97, 8.366, 14.886], [4.545, 11.293, 15.78]]}, "run_times": ["melt and quench of 2 cells with the learned potential PET-MAD, 64 runs (150 atoms): 1,851 to 4,333 s each on 4 vCPUs (AMD EPYC, Intel Xeon).", "r²SCAN relaxation, 127 runs (150 atoms): 107 to 1,980 s each on 16 vCPUs (AMD EPYC, Intel Xeon).", "HSE06 single point, 4 runs (150 atoms): 478 to 861 s each on 16 vCPUs (AMD EPYC, Intel Xeon)."]}